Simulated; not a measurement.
{"formula": "Ag3CrF7", "space_group": "Cm", "property": "phonon spectrum", "method": {"name": "harmonic phonons by finite displacements in r²SCAN+U", "program": "The DFT code for the forces and phonopy 4.13 for the interpolation, with our own scripts for the force constants and sums", "known_error": "In our tests on crystals that r²SCAN makes magnetic metals, the highest optical frequency at Γ, without any longitudinal shift, was typically 4% from the measured one and at worst 19% (12 crystals), but it gave a stable ferromagnet (hcp Co) a large imaginary mode in two programs."}, "notes": ["The force constants are from frozen waves at 6 distinct wavevectors, on a superlattice that is at least 10 Å across. The softest waves were calculated again with more k-points.", "The electrons are smeared by 0.15 eV, which weakens any anomaly that comes from the Fermi surface.", "The sums over the modes are given whether or not the crystal survives to each temperature, and leave out anharmonicity, thermal expansion, the electrons' part and the spins' part.", "The forces are those of its calculated ferrimagnetic order at 0 K.", "The k-points can move a metal's low modes far: in our tests a denser mesh raised one by half in one metal, and made a large imaginary one real in another.", "An instability that the Fermi surface causes between the calculated wavevectors could be missed, as could a weak one to a uniform strain.", "The Debye temperature is that of a Debye spectrum with the same mean frequency, and can lie far from the usual one, which rests on the sound waves.", "The dispersion's lines are in the reciprocal axes of the conventional cell, and run from Γ up to the wave that doubles the primitive cell. A point with * is interpolated, which is least sure for the lowest branches, and can make a real mode imaginary.", "Wavevectors q are in the reciprocal axes of the conventional cell.", "The remaining notes are on the crystal's structure and ground state.", "r²SCAN+U can choose the wrong magnetic order, or give one to a crystal that really has none."], "caution": "Some of these results are doubtful; see the notes after them.", "values": {"has_imaginary_modes": false, "highest_frequency_cm-1": 533, "optical_frequencies_at_gamma_cm-1": [46, 50, 72, 76, 83, 109, 115, 116, 120, 136, 149, 157, 162, 205, 210, 235, 249, 270, 272, 276, 291, 311, 318, 380, 402, 442, 464, 482, 497, 510], "frequencies_at_zone_boundary_cm-1": {"q = (0, 0, 1/2)": [22, 40, 40, 55, 64, 69, 72, 80, 82, 104, 128, 133, 139, 151, 153, 160, 192, 217, 244, 246, 266, 273, 287, 297, 310, 326, 372, 397, 413, 462, 489, 516, 530], "q = (1, 0, 0)": [26, 41, 45, 57, 70, 76, 79, 82, 100, 127, 135, 136, 148, 160, 172, 177, 208, 215, 224, 241, 259, 269, 280, 298, 314, 315, 376, 411, 424, 448, 490, 513, 526], "q = (1/2, 1/2, 1/2)": [27, 38, 51, 56, 63, 69, 74, 90, 102, 110, 126, 138, 143, 151, 162, 172, 205, 223, 235, 250, 258, 269, 275, 301, 309, 322, 368, 402, 439, 455, 491, 503, 522], "q = (1/2, 1/2, 0)": [34, 43, 53, 57, 68, 76, 91, 91, 94, 110, 127, 128, 137, 141, 154, 170, 196, 219, 237, 246, 273, 276, 284, 288, 302, 336, 367, 408, 422, 464, 484, 499, 533], "q = (1, 0, 1/2)": [36, 47, 53, 59, 74, 81, 84, 96, 105, 113, 124, 139, 142, 148, 148, 166, 215, 216, 236, 242, 256, 270, 280, 290, 304, 324, 376, 411, 426, 464, 493, 502, 511]}, "dispersion_cm-1": {"(ζ, 0, 0)": {"ζ = 0": [0, 0, 0, 46, 50, 72, 76, 83, 109, 115, 116, 120, 136, 149, 157, 162, 205, 210, 235, 249, 270, 272, 276, 291, 311, 318, 380, 402, 442, 464, 482, 497, 510], "ζ = 1/2*": [30, 31, 47, 51, 76, 78, 86, 91, 92, 111, 120, 132, 143, 151, 153, 160, 204, 215, 234, 248, 260, 269, 276, 296, 311, 325, 377, 409, 417, 460, 490, 509, 521], "ζ = 1": [26, 41, 45, 57, 70, 76, 79, 82, 100, 127, 135, 136, 148, 160, 172, 177, 208, 215, 224, 241, 259, 269, 280, 298, 314, 315, 376, 411, 424, 448, 490, 513, 526]}, "(0, ζ, 0)": {"ζ = 0": [0, 0, 0, 46, 50, 72, 76, 83, 109, 115, 116, 120, 136, 149, 157, 162, 205, 210, 235, 249, 270, 272, 276, 291, 311, 318, 380, 402, 442, 464, 482, 497, 510], "ζ = 1/2*": [34, 37, 39, 59, 68, 70, 84, 86, 97, 113, 119, 133, 142, 149, 158, 179, 203, 214, 239, 248, 270, 276, 280, 286, 308, 327, 367, 409, 433, 451, 492, 511, 513], "ζ = 1": [26, 41, 45, 57, 70, 76, 79, 82, 100, 127, 135, 136, 148, 160, 172, 177, 208, 215, 224, 241, 259, 269, 280, 298, 314, 315, 376, 411, 424, 448, 490, 513, 526]}, "(0, 0, ζ)": {"ζ = 0": [0, 0, 0, 46, 50, 72, 76, 83, 109, 115, 116, 120, 136, 149, 157, 162, 205, 210, 235, 249, 270, 272, 276, 291, 311, 318, 380, 402, 442, 464, 482, 497, 510], "ζ = 1/4*": [25, 27, 35, 42, 63, 70, 80, 81, 92, 104, 117, 128, 141, 151, 155, 161, 198, 214, 242, 251, 264, 273, 279, 298, 308, 322, 377, 399, 425, 463, 486, 513, 516], "ζ = 1/2": [22, 40, 40, 55, 64, 69, 72, 80, 82, 104, 128, 133, 139, 151, 153, 160, 192, 217, 244, 246, 266, 273, 287, 297, 310, 326, 372, 397, 413, 462, 489, 516, 530]}}, "density_of_states": {"bin_width_cm-1": 40, "percent_of_modes": [5, 15, 11, 14, 5, 8, 11, 8, 3, 3, 6, 3, 7, 2]}, "mean_frequency_cm-1": 224, "mean_frequency_by_element_cm-1": {"Ag": 94, "Cr": 332, "F": 264}, "debye_temperature_of_the_mean_frequency_K": 430, "widest_gap_cm-1": 31, "branch_groups": [{"branches": 16, "range_cm-1": [0, 182], "kinetic_energy_percent": {"Ag": 53, "F": 41}}, {"branches": 10, "range_cm-1": [192, 336], "kinetic_energy_percent": {"F": 90}}, {"branches": 1, "range_cm-1": [367, 380], "kinetic_energy_percent": {"F": 88}}, {"branches": 3, "range_cm-1": [397, 465], "kinetic_energy_percent": {"F": 95}}, {"branches": 3, "range_cm-1": [482, 533], "kinetic_energy_percent": {"F": 57, "Cr": 43}}], "zero_point_energy_meV_per_atom": 41.6, "vibrational_free_energy_meV_per_atom": {"50 K": 41, "100 K": 37, "200 K": 19, "298 K": -9, "600 K": -135, "1000 K": -359}, "vibrational_entropy_J_per_K_mol_atoms": {"50 K": 4.6, "100 K": 11.5, "200 K": 22.8, "298 K": 31.2, "600 K": 47.4, "1000 K": 59.9}, "isochoric_heat_capacity_J_per_K_mol_atoms": {"50 K": 7.0, "100 K": 13.1, "200 K": 19.5, "298 K": 22.0, "600 K": 24.1, "1000 K": 24.6}, "isochoric_specific_heat_at_298_K_J_per_g_K": 0.476, "mean_on_site_force_constant_N_per_m": {"Ag": 82, "Cr": 431, "F": 97}, "rms_displacement_along_one_axis_at_298_K_Å": {"Ag": 0.145, "Cr": 0.107, "F": 0.152}, "rms_displacement_along_one_axis_at_0_K_Å": {"Ag": 0.049, "Cr": 0.042, "F": 0.07}, "rms_displacement_by_axis_at_298_K_Å": {"Ag": {"a": 0.133, "b": 0.153, "c": 0.153}, "Cr": {"a": 0.107, "b": 0.108, "c": 0.108}, "F": {"a": 0.142, "b": 0.152, "c": 0.164}}}, "structure": {"cell": {"a": 7.999, "b": 7.411, "c": 5.927, "beta": 122.21}, "sites": [["Ag", "2a", 0, 0, 0], ["Ag", "4b", 0.0055, 0.2529, 0.5635], ["Cr", "2a", 0.5021, 0, 0.0587], ["F", "2a", 0.3536, 0, 0.2243], ["F", "2a", 0.6246, 0, 0.851], ["F", "2a", 0.993, 0, 0.3921], ["F", "4b", 0.1607, 0.3139, 0.2939], ["F", "4b", 0.343, 0.1926, 0.8268]], "relaxed_in": "r²SCAN+U (U = 1 eV on Cr)", "starting_structure": "a calculated one from the Alexandria database"}, "ground_state": {"method": "r²SCAN+U", "program": "dft", "energy_above_hull_meV_per_atom": 29, "magnetic_order": "ferrimagnetic"}, "notes_on_the_results": {"notes": ["The zone's boundary is listed only where a wave doubles the cell. The softest mode there has 55% of its kinetic energy on F and 44% on Ag. F moves furthest.", "It's calculated as a metal, without LO–TO splitting, so if the real crystal has a gap, the top of each band of modes may be too low.", "The remaining notes are on the crystal's structure and ground state.", "Another structure of this formula, one built by analogy with a form of Ag₂NiCrF₇, in space group Cmmm, lies 29 meV per atom below the crystal.", "The ground state's Fermi level lies about 0.2 eV below a gap of about 1.9 eV, with 1 hole between them for every 11 atoms.", "The crystal comes out as a metal with its U, which suits insulators: a U favours moments, and an order of charges or orbitals that would open a gap can be missed."]}, "run_times": {"this_property": ["r²SCAN+U single point, 201 runs (spin-polarised): from 31 s (11 atoms, 480 k-points) to 5.6 min (22 atoms, 576 k-points) on 16 vCPUs, summing to 5.6 h.", "phonopy, phonon spectrum and thermal properties from given force constants (11 atoms): 2 s on 4 vCPUs (AMD EPYC).", "phonopy, phonon density of states from given force constants (11 atoms): 1 s on 4 vCPUs (AMD EPYC).", "phonopy, phonon dispersion from given force constants (11 atoms): 1 s on 4 vCPUs (AMD EPYC).", "Together these used 89 vCPU-hours."]}}